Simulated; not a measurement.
{"formula": "BaNb2F12", "space_group": "P1", "property": "relaxed structure and formation energy", "method": {"name": "r²SCAN", "program": "dft", "known_error": "On oxides and halides in our tests, it missed measured formation enthalpies by 0.07 eV per atom and volumes by 1% on average. Its competing phases and elements may have used any of our builds. Put on one zero, their energies agreed within 0.13 meV per atom in nine of ten, but about one magnetic run in fifty ended in another state."}, "notes": ["The hull is built from a list of measured and predicted phases of these elements, in the same method. Most of those were relaxed by a learned potential and then loosely by DFT, which in a few left the potential's cell as it was.", "In our tests the cohesive energies of 22 transition metals missed by 0.4 eV per atom on average, and a compound carries its elements' errors in proportion.", "A label such as Nb1 counts that element's sites, in the structure's order.", "The formation energy is relative to bcc Ba, bcc Nb and F₂ molecules.", "Our list of phases has no other structure of this formula, so none was compared.", "The gap of a halide in r²SCAN is typically 25 to 35% too narrow, by our tests."], "caution": "Some of these results are doubtful; see the notes after them.", "values": {"formation_energy_eV_per_atom": -3.561, "energy_above_hull_meV_per_atom": 26, "cohesive_energy_eV_per_atom": 5.26, "band_gap_eV": 5.46, "gap_is_direct": true, "least_direct_gap_eV": 5.46, "density_g_per_cm3": 3.7, "volume_Å3_per_atom": 16.48, "magnetic_order": "none", "dimensions_of_bonding": 3, "is_polar": true, "nearest_neighbours_Å": {"Nb–F": 1.85, "Ba–F": 2.67}, "neighbours": {"Ba": "11 F at 2.67 to 3.13 Å [1 more F at 3.35 Å]", "Nb1": "7 F at 1.87 to 2.20 Å", "Nb2": "6 F at 1.85 to 2.01 Å [NbF₆ octahedron, angles 84 to 98°]", "F1 and F9": "1 Nb at 1.85 to 1.86 Å", "F2, F3, F4, F6 and F10": "1 Nb at 1.87 to 1.93 Å and 1 Ba at 2.75 to 3.05 Å", "F5": "1 Nb at 1.99 Å and 2 Ba at 2.71 and 3.13 Å", "F7": "2 Nb at 2.01 and 2.20 Å (141° apart)", "F8 and F11": "1 Nb at 1.93 to 1.97 Å and 1 Ba at 2.67 to 2.71 Å", "F12": "1 Nb at 2.00 Å and 2 Ba at 2.79 and 3.02 Å"}, "shortest_distances_of_other_pairs_Å": {"Ba–Nb": 3.79, "Nb–Nb": 3.97}, "lowest_mixture_of_other_formulas": [{"formula": "BaNbF7", "space_group": "Pa-3", "share_of_atoms": 0.6, "formation_energy_eV_per_atom": -3.753, "structure_is_by_analogy": true}, {"formula": "NbF5", "space_group": "C2/m", "share_of_atoms": 0.4, "formation_energy_eV_per_atom": -3.339, "structure_is_from": "the Materials Project"}], "energy_above_that_mixture_meV_per_atom": 26}, "structure": {"cell": {"a": 5.683, "b": 5.68, "c": 8.769, "alpha": 79.09, "beta": 85.63, "gamma": 62.79}, "sites": [["Ba", "1a", 0, 0, 0], ["Nb", "1a", 0.3573, 0.2681, 0.2209], ["Nb", "1a", 0.3333, 0.4605, 0.6364], ["F", "1a", 0.0032, 0.7093, 0.5547], ["F", "1a", 0.124, 0.1261, 0.2978], ["F", "1a", 0.2249, 0.6231, 0.261], ["F", "1a", 0.6496, 0.1953, 0.751], ["F", "1a", 0.4478, 1.0128, 0.0743], ["F", "1a", 0.279, 0.6889, 0.7812], ["F", "1a", 0.3731, 0.2385, 0.4745], ["F", "1a", 0.547, 0.4095, 0.0618], ["F", "1a", 0.5361, 0.5908, 0.5058], ["F", "1a", 0.7065, 0.0223, 0.2833], ["F", "1a", 1.1684, 0.2578, 0.7583], ["F", "1a", 1.0705, 0.4709, 0.0599]], "relaxed_in": "r²SCAN", "before_relaxation": {"source": "a calculated one from the Open Quantum Materials Database", "space_group": "P1", "cell": {"a": 4.929, "b": 5.225, "c": 8.484, "alpha": 75.78, "beta": 79.29, "gamma": 62.32}, "sites": [["Ba", "1a", 0, 0, 0], ["Nb", "1a", 0.3273, 0.2847, 0.2871], ["Nb", "1a", 0.4615, 0.519, 0.6541], ["F", "1a", 0.0274, 0.7347, 0.6804], ["F", "1a", 0.0892, 0.1351, 0.4426], ["F", "1a", 0.1849, 0.6587, 0.3419], ["F", "1a", 0.4063, 0.2529, 0.8519], ["F", "1a", 0.4381, 0.9829, 0.1529], ["F", "1a", 0.4587, 0.7865, 0.7748], ["F", "1a", 0.4656, 0.228, 0.5435], ["F", "1a", 0.4799, 0.486, 0.0741], ["F", "1a", 0.6237, 0.6808, 0.4577], ["F", "1a", 0.7575, 0.1044, 0.2913], ["F", "1a", 0.8831, 0.2935, 0.7126], ["F", "1a", 0.9784, 0.4808, 0.1476]]}}, "notes_on_the_results": {"notes": ["DFT reaches this structure both by itself and after a learned potential has taken the relaxation's first steps. No distortion of lower symmetry was looked for, except any that an order of spins or orbitals brings, so the crystal may be unstable against one.", "The crystal's relaxation moved far from the starting structure.", "Through its 11 F, Ba shares faces with 2 Nb, an edge with 1 Nb, and corners with 4 Ba and 3 Nb. Through its 7 F, Nb1 shares faces with 2 Ba, an edge with 1 Ba, and a corner with 1 Nb. Through its 6 F, Nb2 shares corners with 3 Ba and 1 Nb (Nb–F–Nb 141°).", "No moments survive from a start with parallel spins.", "The band gap is direct, at Γ."]}, "run_times": {"relaxation_and_ground_state": ["The learned potential PET-MAD, first guess at the structure, which DFT may not use (15 atoms): 15 s on 4 vCPUs (Intel Xeon).", "r²SCAN single point (15 atoms, 40 k-points, spin-polarised): 28 s on 4 vCPUs (AMD EPYC).", "r²SCAN single point, 2 runs (15 atoms): 11 s (60 k-points, spin-polarised) and 16 s (168 k-points) on 16 vCPUs (AMD EPYC).", "r²SCAN relaxation, 3 runs (15 atoms): from 10 s (32 k-points, 2 steps) to 17 s (40 k-points, 7 steps) on 16 vCPUs (AMD EPYC), summing to 41 s.", "r²SCAN single point with band energies (15 atoms, 40 k-points, bands at 144 k-points): 23 s on 16 vCPUs (AMD EPYC).", "r²SCAN single point with band energies (15 atoms, 40 k-points, bands at 7 k-points): 17 s on 4 vCPUs (AMD EPYC).", "Together these used 28 vCPU-minutes."]}}